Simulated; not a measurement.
{"material": "amorphous SiO₂/largely crystalline HfO₂ with an oxide layer of 50% Ba and 50% Nb", "family": "dipole layers between amorphous silica and largely crystalline hafnia", "design": {"dopant": "Ba", "codopant": "Nb", "share": 50}, "added_cations_1e14_per_cm2": {"Ba": 3.63, "Nb": 3.63}, "method": "Learned potentials made this structure. NEP89 quenched the two films, and PET-MAD relaxed them, and then, with every mass set to 25 u, melted the middle of the stack at 5000 K, held it at 3200 K for 4.5 ps, cooled it to 1400 K in 9 ps and then to 100 K, and relaxed it. r²SCAN at 500 eV (PAW, Γ point, dipole correction) then relaxed it for up to 12 steps, towards 0.12 eV/Å. Atoms tagged 0 stayed where the potentials put them, and those tagged 2 moved as one body. The undoped stacks' and crystalline oxides' values were calculated beforehand in the DFT code, with the same PAW files. A threshold shift is the vacuum step of a blank, which is the same stack with a layer of HfO₂, less this stack's.", "check_against_measurements": "This method missed its check: for six elements, differences between mean shifts were 0.32 V off, where 0.25 was allowed and predicting no change gives 0.44. That supports a large change's direction, and not its size. The other quantities are unchecked. No measured shift was compared for Ba. No measured shift was compared for Nb.", "limits": "There is no silicon channel, gate metal or fixed charge, and the layer was put at the interface by hand. The potentials have no explicit long-range electrostatics. PET-MAD's energies favour large dipoles more than r²SCAN's do, so it probably exaggerates differences between layers. The slab's free faces can set its gap. The melt's height is fixed by an assumed volume for each oxide, which the added thickness mostly repeats.", "note": "This is one small glass. Its step scatters from glass to glass by 0.6 to 1.2 V, depending on the layer, so only the mean of many is a prediction. A state's shares are as the DFT code divides it among the atoms, and another division would give other shares.", "zero_of_the_shifts": "The blank only adds HfO₂ to HfO₂, which should shift nothing, yet its vacuum step lies 0.26 ± 0.05 V from that of the stack with no layer, for an unknown cause. So the zero of these shifts is unsure by about that much, and those from the blank were mostly more negative than the measured ones.", "threshold_shift_of_all_cells_V": {"mean": -0.804, "standard_error": 0.074, "cells": 128, "mean_from_the_stack_with_no_layer": -0.539}, "r2SCAN": {"vacuum_step_hafnia_less_silica_eV": -1.212, "slab_gap_eV": 3.726, "highest_filled_state_shares": {"O": 0.94, "Si": 0.04, "Hf": 0.0, "Ba": 0.01, "Nb": 0.0}, "lowest_empty_state_shares": {"O": 0.33, "Si": 0.01, "Hf": 0.02, "Ba": 0.01, "Nb": 0.64}, "threshold_shift_V": -0.018, "largest_force_left_eV_per_angstrom": 0.094, "dopants": {"Ba": {"effective_coordination_number": 5.73, "oxygen_bond_angstrom": 2.742, "share_of_its_oxygens_on_Si": 0.45, "share_of_its_oxygens_on_Hf": 0.36}, "Nb": {"effective_coordination_number": 4.18, "oxygen_bond_angstrom": 1.894, "share_of_its_oxygens_on_Si": 0.18, "share_of_its_oxygens_on_Hf": 0.47}}, "Si_O_Si_bridges": 45, "oxygens_on_one_Si": 6, "O_O_bonds": 0}, "structure_from_the_learned_potentials": {"cell_angstrom": [10.5, 10.5, 30.0], "elements": "O Si O O Si Si O O O O O Si O Si O Si O O Si O O O O Si Si O Si O Si O Si O O O Si Si O O Si O O O Si O Si O Si Si Si O O O Si Si O O O Si O O O O O O O Si O O O O O O O O O Hf Hf O O O O O O O O Hf O O O O O O O Hf O O O O O O Hf Hf O O O O Hf O Hf Hf O O O Hf Hf O O O O Hf O O O Hf O Hf O O O Hf Hf Hf O Hf O Hf O Hf Hf Hf Hf O O Hf Ba O O O O Ba O O O Nb O Nb O Ba Ba O O Nb O Nb O O", "tags": "1000001100100110001011011011110010101011100100010011000011100010000010102122111222221221122212122111122111111221111212211121222222222211112211111111111111111111111111", "positions_angstrom": [[8.435, 9.14, 9.743], [5.124, 1.172, 6.354], [5.323, 3.706, 8.692], [8.865, 1.651, 6.057], [7.66, 2.62, 6.576], [10.136, 1.412, 7.027], [8.808, 0.136, 12.556], [4.045, 0.411, 10.499], [8.237, 4.099, 6.323], [4.528, 6.225, 8.698], [1.721, 9.757, 10.493], [8.641, 9.618, 8.184], [7.549, 8.554, 5.332], [4.714, 1.488, 11.51], [5.425, 1.04, 12.889], [0.167, 6.698, 8.718], [8.772, 8.165, 7.482], [3.753, 8.69, 9.159], [2.997, 10.061, 9.566], [9.89, 0.076, 7.905], [9.927, 4.273, 10.412], [2.833, 9.784, 12.966], [0.75, 8.021, 7.922], [10.476, 7.479, 13.464], [1.521, 9.861, 12.117], [2.434, 0.303, 8.217], [7.552, 7.977, 10.572], [7.982, 6.48, 10.765], [2.48, 3.566, 11.019], [3.374, 4.503, 10.1], [5.025, 7.752, 8.742], [9.002, 6.321, 5.513], [5.977, 2.052, 10.513], [10.246, 2.674, 8.055], [9.762, 1.409, 12.196], [6.013, 2.256, 8.889], [0.741, 0.772, 12.408], [3.163, 4.462, 7.294], [10.41, 2.824, 9.715], [1.558, 4.671, 11.806], [7.259, 8.618, 12.091], [3.552, 1.296, 5.973], [1.809, 5.321, 6.992], [6.735, 3.137, 14.381], [9.44, 5.14, 6.542], [1.423, 5.681, 8.545], [2.34, 0.419, 6.608], [0.206, 5.458, 11.293], [8.935, 7.883, 5.873], [7.305, 10.165, 7.459], [3.566, 2.644, 11.814], [9.35, 2.7, 13.021], [4.047, 4.688, 8.686], [1.264, 8.144, 6.372], [5.156, 1.198, 7.992], [0.493, 4.634, 6.272], [6.073, 8.055, 9.9], [8.118, 9.373, 13.23], [9.567, 1.722, 10.554], [9.471, 5.82, 8.019], [0.996, 1.225, 6.202], [10.416, 8.448, 5.469], [0.946, 7.089, 14.73], [2.024, 6.709, 6.126], [6.22, 2.295, 5.864], [6.49, 9.203, 6.411], [7.465, 2.416, 8.18], [5.609, 8.139, 7.266], [0.182, 6.778, 10.331], [2.268, 9.375, 6.085], [1.49, 2.675, 10.086], [5.518, 10.246, 5.676], [4.382, 5.029, 24.618], [2.894, 5.098, 20.743], [6.866, 10.278, 22.85], [8.341, 3.278, 24.237], [9.247, 6.728, 20.584], [5.455, 8.619, 20.86], [2.588, 6.803, 18.852], [1.617, 3.275, 22.852], [4.384, 8.527, 24.615], [6.864, 3.279, 22.855], [9.589, 3.287, 22.65], [4.385, 1.528, 24.615], [7.744, 10.267, 18.953], [5.752, 5.029, 23.145], [4.342, 10.28, 22.658], [5.394, 3.235, 19.101], [8.171, 4.93, 20.739], [1.617, 6.775, 22.854], [1.942, 1.523, 24.665], [9.636, 1.53, 24.604], [8.201, 8.534, 20.746], [0.503, 5.025, 23.137], [0.223, 1.539, 20.94], [7.196, 8.529, 24.666], [1.941, 5.023, 24.667], [8.166, 1.528, 20.77], [2.91, 8.507, 20.775], [5.478, 1.443, 21.005], [1.472, 1.587, 19.165], [0.506, 8.524, 23.134], [4.338, 6.78, 22.659], [5.435, 5.059, 20.969], [0.206, 8.608, 21.008], [2.195, 1.332, 17.173], [6.679, 1.569, 19.374], [7.889, 3.213, 18.855], [6.743, 8.416, 19.272], [0.507, 1.524, 23.134], [7.197, 1.527, 24.665], [5.134, 0.148, 18.736], [0.078, 10.304, 18.958], [9.299, 10.286, 20.536], [3.989, 3.323, 20.536], [1.942, 8.526, 24.665], [5.321, 6.737, 18.948], [6.866, 6.778, 22.855], [1.619, 10.276, 22.849], [1.403, 5.037, 19.25], [7.847, 6.736, 19.064], [6.623, 5.174, 17.165], [9.635, 5.03, 24.611], [9.343, 3.236, 20.492], [9.637, 8.527, 24.606], [8.342, 6.776, 24.238], [4.337, 3.283, 22.66], [9.589, 6.779, 22.65], [7.195, 5.028, 24.668], [3.087, 3.274, 24.244], [8.343, 10.276, 24.235], [5.754, 1.527, 23.143], [9.592, 10.279, 22.65], [3.089, 10.274, 24.241], [0.211, 4.933, 20.958], [6.682, 4.961, 19.296], [2.926, 1.506, 20.662], [4.001, 6.78, 20.493], [3.089, 6.774, 24.244], [5.755, 8.528, 23.143], [4.029, 10.274, 20.539], [0.102, 3.228, 18.887], [0.103, 6.786, 19.176], [1.375, 8.502, 19.328], [8.737, 3.702, 16.253], [9.134, 8.296, 14.015], [2.592, 3.349, 19.022], [4.99, 1.266, 15.979], [2.686, 10.148, 18.925], [7.554, 4.267, 11.988], [1.127, 5.357, 17.09], [3.604, 9.335, 16.209], [7.128, 9.932, 14.389], [5.699, 6.703, 16.566], [7.82, 1.368, 16.068], [1.867, 6.889, 16.437], [10.085, 6.055, 12.708], [4.804, 8.723, 13.539], [8.971, 9.591, 16.635], [6.583, 8.288, 17.174], [0.609, 8.528, 12.452], [3.743, 0.301, 17.168], [6.141, 6.736, 14.857], [6.448, 1.412, 14.779], [3.746, 6.594, 16.265], [1.063, 8.351, 17.22]]}, "structure_after_r2SCAN": {"cell_angstrom": [10.5, 10.5, 30.0], "elements": "O Si O O Si Si O O O O O Si O Si O Si O O Si O O O O Si Si O Si O Si O Si O O O Si Si O O Si O O O Si O Si O Si Si Si O O O Si Si O O O Si O O O O O O O Si O O O O O O O O O Hf Hf O O O O O O O O Hf O O O O O O O Hf O O O O O O Hf Hf O O O O Hf O Hf Hf O O O Hf Hf O O O O Hf O O O Hf O Hf O O O Hf Hf Hf O Hf O Hf O Hf Hf Hf Hf O O Hf Ba O O O O Ba O O O Nb O Nb O Ba Ba O O Nb O Nb O O", "tags": "1000001100100110001011011011110010101011100100010011000011100010000010102122111222221221122212122111122111111221111212211121222222222211112211111111111111111111111111", "positions_angstrom": [[8.446, 9.147, 9.733], [5.124, 1.172, 6.354], [5.323, 3.706, 8.692], [8.865, 1.651, 6.057], [7.66, 2.62, 6.576], [10.136, 1.412, 7.027], [8.656, 0.177, 12.563], [3.985, 0.412, 10.44], [8.237, 4.099, 6.323], [4.528, 6.225, 8.698], [1.642, 9.77, 10.429], [8.641, 9.618, 8.184], [7.549, 8.554, 5.332], [4.653, 1.46, 11.454], [5.316, 0.855, 12.775], [0.167, 6.698, 8.718], [8.772, 8.165, 7.482], [3.753, 8.69, 9.159], [2.953, 10.038, 9.546], [9.89, 0.076, 7.905], [9.871, 4.249, 10.371], [2.72, 9.783, 12.877], [0.75, 8.021, 7.922], [10.372, 7.462, 13.299], [1.401, 9.873, 12.046], [2.434, 0.303, 8.217], [7.556, 7.956, 10.485], [7.972, 6.451, 10.578], [2.436, 3.55, 11.006], [3.344, 4.484, 10.086], [5.025, 7.752, 8.742], [9.002, 6.321, 5.513], [5.938, 2.042, 10.508], [10.246, 2.674, 8.055], [9.646, 1.422, 12.181], [6.013, 2.256, 8.889], [0.615, 0.768, 12.386], [3.163, 4.462, 7.294], [10.362, 2.801, 9.711], [1.506, 4.663, 11.782], [7.239, 8.547, 11.992], [3.552, 1.296, 5.973], [1.809, 5.321, 6.992], [6.556, 2.96, 14.167], [9.44, 5.14, 6.542], [1.423, 5.681, 8.545], [2.34, 0.419, 6.608], [0.141, 5.417, 11.246], [8.935, 7.883, 5.873], [7.305, 10.165, 7.459], [3.528, 2.628, 11.796], [9.273, 2.717, 13.024], [4.047, 4.688, 8.686], [1.264, 8.144, 6.372], [5.156, 1.198, 7.992], [0.493, 4.634, 6.272], [6.056, 8.084, 9.888], [8.007, 9.342, 13.138], [9.485, 1.719, 10.539], [9.471, 5.82, 8.019], [0.996, 1.225, 6.202], [10.416, 8.448, 5.469], [0.943, 7.005, 14.414], [2.024, 6.709, 6.126], [6.22, 2.295, 5.864], [6.49, 9.203, 6.411], [7.465, 2.416, 8.18], [5.609, 8.139, 7.266], [0.184, 6.762, 10.322], [2.268, 9.375, 6.085], [1.44, 2.65, 10.095], [5.518, 10.246, 5.676], [3.987, 4.753, 24.088], [2.535, 4.848, 20.164], [6.471, 10.001, 22.321], [7.946, 3.002, 23.708], [8.906, 6.452, 20.061], [5.091, 8.324, 20.33], [2.303, 6.575, 18.255], [1.221, 2.998, 22.322], [3.989, 8.25, 24.085], [6.468, 3.003, 22.325], [9.194, 3.01, 22.12], [3.989, 1.252, 24.085], [7.381, 9.974, 18.478], [5.356, 4.753, 22.615], [3.947, 10.004, 22.128], [5.05, 2.968, 18.568], [7.806, 4.67, 20.25], [1.222, 6.498, 22.324], [1.547, 1.246, 24.135], [9.241, 1.254, 24.074], [7.822, 8.238, 20.236], [0.108, 4.749, 22.607], [-0.16, 1.288, 20.42], [6.801, 8.253, 24.136], [1.546, 4.746, 24.137], [7.786, 1.258, 20.25], [2.557, 8.215, 20.255], [5.119, 1.172, 20.461], [1.12, 1.315, 18.681], [0.111, 8.248, 22.605], [3.943, 6.504, 22.13], [5.064, 4.785, 20.445], [-0.189, 8.32, 20.497], [1.742, 1.003, 16.671], [6.338, 1.299, 18.813], [7.558, 2.953, 18.384], [6.397, 8.113, 18.739], [0.112, 1.248, 22.604], [6.802, 1.251, 24.135], [4.768, -0.15, 18.227], [-0.278, 10.033, 18.504], [8.893, 10.007, 20.042], [3.646, 3.052, 19.998], [1.547, 8.25, 24.136], [5.017, 6.437, 18.409], [6.47, 6.501, 22.326], [1.224, 9.999, 22.319], [1.054, 4.744, 18.706], [7.543, 6.453, 18.538], [6.429, 4.856, 16.666], [9.24, 4.754, 24.081], [8.974, 2.971, 19.976], [9.242, 8.25, 24.076], [7.947, 6.5, 23.709], [3.942, 3.007, 22.13], [9.194, 6.503, 22.12], [6.8, 4.751, 24.138], [2.692, 2.998, 23.714], [7.948, 10.0, 23.706], [5.359, 1.251, 22.614], [9.197, 10.002, 22.12], [2.694, 9.998, 23.712], [-0.152, 4.644, 20.425], [6.358, 4.676, 18.778], [2.566, 1.242, 20.168], [3.679, 6.509, 19.948], [2.693, 6.498, 23.714], [5.36, 8.252, 22.613], [3.686, 10.006, 20.024], [-0.247, 2.983, 18.345], [-0.194, 6.502, 18.677], [1.022, 8.252, 18.847], [8.757, 3.456, 15.847], [9.035, 8.25, 13.894], [2.252, 3.052, 18.493], [4.651, 1.084, 15.69], [2.318, 9.91, 18.457], [7.415, 4.401, 12.004], [0.899, 5.112, 16.57], [3.292, 9.014, 15.808], [6.943, 9.797, 14.261], [5.553, 6.363, 15.993], [7.53, 1.213, 15.978], [1.771, 6.678, 16.142], [9.923, 6.023, 12.598], [4.672, 8.567, 13.256], [8.815, 9.417, 16.327], [6.332, 7.974, 16.64], [0.441, 8.564, 12.305], [3.344, 0.036, 16.695], [6.042, 6.357, 14.273], [6.217, 1.266, 14.634], [3.618, 6.296, 15.757], [0.782, 8.136, 16.789]]}, "run_times": ["melt and quench of 2 cells with the learned potential PET-MAD, 64 runs (166 atoms): 2,887 to 5,037 s each on 4 vCPUs (AMD EPYC, Intel Xeon).", "r²SCAN relaxation, 128 runs (166 atoms): 111 to 1,310 s each on 16 vCPUs (AMD EPYC, Intel Xeon).", "HSE06 single point, 4 runs (166 atoms): 377 to 458 s each on 16 vCPUs (AMD EPYC)."]}